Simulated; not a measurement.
{"formula": "La5BiSb4", "space_group": "R-3m", "property": "optical response and colour of a metal", "method": {"name": "r²SCAN+rVV10", "program": "dft", "known_error": "In our tests on 21 metals, its reflectance near 633 nm missed the measured one by 4 percentage points in the median, but by 19 to 28 in copper, TiN and AuAl₂, and in an earlier test by 38 in VN."}, "notes": ["The spectrum is that of independent particles, without local fields or spin–orbit coupling. The free electrons' damping isn't calculated, but taken as 0.1 eV. The transitions between bands are smeared by 0.1 eV, and their lifetimes, which would smooth peaks and dips, are left out.", "A reflectance is a flat surface's at normal incidence, and the colour is that of its mirror reflection in daylight. They and ε are means over polarisations. The film is free-standing and has that mean ε, and the sunlight is AM1.5G. The sphere is far smaller than the wavelength, and a value for a range is a mean over photon energy. The dip is the lowest clear local minimum from 390 to 750 nm, and its place is only rough.", "r²SCAN+rVV10 misplaces the f levels of La, so the transitions from or to them are unreliable."], "caution": "Some of these results are doubtful; see the notes after them.", "values": {"unscreened_plasma_energy_of_free_electrons_eV": null, "polarisation_of_plasmon_and_onset": "none, as they are those of the mean ε", "lowest_plasmon_eV": null, "interband_onset_eV": null, "reflectance_percent": {"450 nm": 38, "550 nm": 37, "633 nm": 36, "650 nm": 35}, "permittivity_at_633_nm": {"ε1": 9.5, "ε2": 9.2}, "dip_in_reflectance": {"wavelength_nm": 660, "reflectance_percent": 35}, "interband_ε2": {"0.5 eV": 6.1, "0.75 eV": 12, "1 eV": 12, "1.25 eV": 12, "1.5 eV": 11, "2 eV": 9.3, "3 eV": 11, "5 eV": 10}, "colour_CIELAB": {"L*": 67, "a*": -1, "b*": -1, "C*": 1}, "sunlight_absorbed_by_an_opaque_piece_percent": 61, "daylight_through_a_10_nm_film_percent": 38, "width_of_hyperbolic_range_eV": 0.0, "absorption_of_a_small_sphere_in_water_um2_per_um3": {"400 to 700 nm": 11, "700 to 1350 nm": 4.9}, "mean_interband_ε2_from_800_to_2500_nm": 11}, "structure": {"cell": {"a": 4.631, "c": 56.744}, "sites": [["La", "3a", 0, 0, 0], ["La", "6c", 0, 0, 0.2009], ["La", "6c", 0, 0, 0.3996], ["Bi", "3b", 0, 0, 0.5], ["Sb", "6c", 0, 0, 0.0995], ["Sb", "6c", 0, 0, 0.3002]], "relaxed_in": "r²SCAN+rVV10", "starting_structure": "a guess, made by putting other elements into another crystal's structure, and relaxing or resizing it with learned potentials"}, "ground_state": {"method": "r²SCAN+rVV10", "program": "dft", "energy_above_hull_meV_per_atom": 0, "magnetic_order": "none"}, "notes_on_the_results": {"notes": ["In this method it is a semimetal, whose few free carriers depend on how the Fermi level is smeared. Their plasma energy comes out about 1.1 eV, which is too rough to count as a value, and the plasmon gets none either.", "Up to 8 eV, the mean ε₂ of the transitions between bands has local peaks of 12 at 1.3 eV, 12 at 3.5 eV and 11 at 4.9 eV. It is already over 1 at 0.3 eV, the lowest energy that is looked at, so no onset is given.", "Between 0.5 and 5 eV, a small sphere of it in water absorbs with its most prominent peak at 4.16 eV, where its cross-section for each volume is 44 μm² per μm³ and ε is 0.56 + 8.0i. The sphere's plasmon needs ε₁ near −3.5 and a small ε₂.", "From 5.05 eV to 5.15 eV, ε₁ is negative for one polarisation and positive for another, and that is the widest of several such stretches. But to count as hyperbolic it has to be larger in size than ε₂ in both, and no such range is 0.05 eV wide. Within that stretch it comes nearest at 5.13 eV, where ε is −0.04 + 9.9i across c and 0.06 + 9.9i along c.", "The remaining notes are on the crystal's structure and ground state.", "Spin–orbit coupling takes the ground state's density of states at the Fermi level from 0.08 to 0.13 per eV per atom."]}, "run_times": {"this_property": ["r²SCAN+rVV10 single point with independent-particle optics (10 atoms, 200 k-points, 153 empty bands, k·p interpolation between the k-points): 79 min on 4 vCPUs (AMD EPYC)."]}}